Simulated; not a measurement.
{"material": "Sb on ZnSe(110)", "family": "semiconductors under one contact", "design": {"semiconductor": "ZnSe", "face": "(110)", "contact": "Sb"}, "name": "Sb on ZnSe(110)", "semiconductor": "ZnSe", "semiconductor_face": "(110)", "contact": "Sb", "contact_structure": "arsenic type", "contact_space_group": "R-3m", "spin": "none, so any magnetic order is left out", "terminating_element": null, "segregated_element": null, "method": "Periodic cells of alternating semiconductor and contact, each with two interfaces and its own orientation of the contact, which takes the strain. The learned potential PET-MAD chose each cell's endings and arrangement. Our DFT code then relaxed all but the semiconductor's middle in r²SCAN (PAW, 480 eV). A barrier joins r²SCAN's Fermi level to the bulk's HSE06 band edges through the electrostatic potential in that middle, with spin–orbit coupling in the valence edge. It and the interface energy are means of the cell's two interfaces. The interface energy is against the bulk semiconductor and the strained contact, whose strain energy is the learned potential's, at the chemical potentials given, which are in the middle of any range that is left free, and against the pure element for any added atoms. That with no reservoir has each cell at the potentials that favour it least, of those that the two crystals allow. A relaxation has settled once its forces are under 0.12 eV/Å and the next step promises under 0.03 eV, or once they are under 0.35 eV/Å and two steps have gained under 0.03 eV.", "check_against_measurements": {"summary": "The calculated electron barriers were compared with 84 published values, for cleanly laid metals and a few silicides on 16 semiconductors, and their difference between two semiconductors under one contact was 0.42 eV off (root mean square), or 0.38 eV without two partly finished cases. Diamond, SiC, GaN and ZnO were then set aside, as their barriers had been 0.6 to 1.2 eV off in separate checks of changing the contact, and on the other eleven it was 0.30 eV off, against 0.58 eV for predicting none, with barriers that were 0.16 eV too low on average, and nearly 0.4 eV on ZnS, ZnTe and CdTe. The difference between two contacts on one III–V crystal was worse than predicting none, and so was that between two nitrides or other such compounds on Si or Ge. On Ge, counting a later comparison, six of the seven contacts that were calculated under 0.35 eV measure 0.49 to 0.60. The ordered alloys, InAs, GaSb, AlSb, AlP, BP, BAs, BeTe, CdSe, the polar faces of CdS, compound contacts on any of these but Si and Ge, hole barriers, interface energies and the effect of changing the face are unchecked.", "properties": {"electron barrier": {"bar": "missed, with an error in a change of 0.42 eV, against a bar of 0.40 and 1.50 for predicting no change, once two partly finished cases are counted", "least_change_taken_as_resolved": "0.45 eV"}}, "failed": {"a barrier's change between two contacts on one III–V crystal": "an error in a change of 0.22 eV, against a bar of 0.40 and 0.17 for predicting no change", "a barrier's change between two nitrides or other such compounds on Si or Ge": "an error in a change of 0.36 eV, against a bar of 0.40 and 0.26 for predicting no change"}}, "notes": ["every interface is clean and at 0 K; the search lets the outer 3 to 4 Å of each crystal mix, which for a reactive metal can take up most or all of the contact, as that may be only 11 Å thick", "the search is short and can miss the lowest arrangement, and the barriers have no image lowering or band bending", "the k-mesh is shifted to leave out the zone's centre, so states at a band's very edge aren't sampled; a negative barrier means that the Fermi level lies in the band, and its size is rough", "VASP supplied the band edges' small steps from the k-mesh to the true extrema, and the spin–orbit shift"], "electron_barrier_eV": 1.01, "hole_barrier_eV": 1.28, "hse06_band_gap_eV": 2.29, "interface_energy_J_per_m2": 0.63, "interface_energy_with_no_reservoir_J_per_m2": 0.63, "values_are": "means over the cells", "cells_without_a_result": 0, "barrier_standard_error_eV": 0.07, "barrier_standard_error_is": "from the 0.14 eV by which such a contact's cells usually scatter", "chemical_potentials_against_the_elements_eV": {"Zn": -0.85, "Se": -0.85, "Sb": 0.0}, "cells": [{"contact_face": "(10-11)", "contact_strains_percent": [4.4, -1.4], "area_angstrom2": 90.8, "formula": "Sb40Se52Zn52", "electron_barrier_eV": 1.06, "hole_barrier_eV": 1.23, "interface_energy_J_per_m2": 0.69, "k_mesh": [4, 2, 1], "largest_force_eV_per_angstrom": 0.049, "relaxation_settled": true, "thickest_mixed_layer_angstrom": 0.0, "contact_atoms": 40, "contact_atoms_over_3.6_angstrom_from_the_semiconductors": 32, "structure_from_the_learned_potential": {"lattice_angstrom": [[-8.015, 0.0, 0.0], [-4.007, -11.334, 0.0], [-5.254, -4.525, 41.94]], "species": ["Sb", "Sb", "Sb", "Sb", "Sb", "Sb", "Sb", "Sb", "Sb", "Sb", "Se", "Se", "Se", "Se", "Zn", "Zn", "Zn", "Zn", "Se", "Se", "Se", "Se", "Zn", "Zn", "Zn", "Zn", "Zn", "Zn", "Zn", "Zn", "Se", "Se", "Se", "Se", "Se", "Se", "Se", "Se", "Zn", "Zn", "Zn", "Zn", "Se", "Se", "Se", "Se", "Zn", "Zn", "Zn", "Zn", "Se", "Se", "Se", "Se", "Zn", "Zn", "Zn", "Zn", "Se", "Se", "Se", "Se", "Zn", "Zn", "Zn", "Zn", "Se", "Se", "Se", "Se", "Zn", "Zn", "Zn", "Zn", "Se", "Se", "Se", "Se", "Zn", "Zn", "Zn", "Zn", "Se", "Se", "Se", "Se", "Zn", "Zn", "Zn", "Zn", "Se", "Se", "Se", "Se", "Zn", "Zn", "Zn", "Zn", "Zn", "Zn", "Zn", "Zn", "Se", "Se", "Se", "Se", "Zn", "Zn", "Zn", "Zn", "Se", "Se", "Se", "Se", "Sb", "Sb", "Sb", "Sb", "Sb", "Sb", "Sb", "Sb", "Sb", "Sb", "Sb", "Sb", "Sb", "Sb", "Sb", "Sb", "Sb", "Sb", "Sb", "Sb", "Sb", "Sb", "Sb", "Sb", "Sb", "Sb", "Sb", "Sb", "Sb", "Sb"], "cartesian_positions_angstrom": [[-8.676, -9.93, -16.226], [-8.74, -5.422, -16.176], [-0.79, -0.843, -16.132], [-4.803, -7.654, -16.207], [-4.748, -3.141, -16.18], [-10.121, -7.742, -14.865], [-2.092, -3.184, -14.782], [-6.09, -0.825, -14.822], [-6.112, -5.381, -14.739], [-6.099, -9.847, -14.705], [-7.974, -7.005, -12.127], [-4.008, -1.295, -12.121], [-4.054, -6.964, -12.09], [-8.012, -1.319, -12.073], [-6.005, -8.359, -11.842], [-2.01, -2.659, -11.94], [-10.031, -8.146, -11.706], [-6.0, -2.459, -11.535], [-10.02, -9.911, -10.043], [-2.006, -4.257, -10.084], [-6.007, -9.928, -10.012], [-6.013, -4.264, -9.982], [-8.017, -5.688, -10.066], [-3.997, -0.003, -10.05], [-8.02, -0.014, -10.024], [-4.007, -5.683, -10.028], [-2.004, -2.856, -8.039], [-10.013, -8.508, -8.012], [-6.013, -8.494, -8.004], [-6.01, -2.822, -7.983], [-4.003, -1.411, -8.029], [-8.017, -7.075, -8.029], [-8.02, -1.418, -8.01], [-4.003, -7.084, -8.013], [-10.018, -9.918, -6.011], [-6.011, -9.918, -6.011], [-6.011, -4.25, -6.011], [-2.004, -4.25, -6.011], [-8.014, -5.667, -6.011], [-4.007, -5.667, -6.011], [-4.007, 0.0, -6.011], [0.0, 0.0, -6.011], [-8.014, -7.084, -4.007], [-4.007, -7.084, -4.007], [-4.007, -1.417, -4.007], [-8.014, -1.417, -4.007], [-6.011, -2.834, -4.007], [-2.004, -2.834, -4.007], [-6.011, -8.501, -4.007], [-10.018, -8.501, -4.007], [-6.011, -4.25, -2.004], [-2.004, -4.25, -2.004], [-6.011, -9.918, -2.004], [-10.018, -9.918, -2.004], [-4.007, 0.0, -2.004], [0.0, 0.0, -2.004], [-4.007, -5.667, -2.004], [-8.014, -5.667, -2.004], [-4.007, -1.417, 0.0], [-8.014, -1.417, 0.0], [-4.007, -7.084, 0.0], [-8.014, -7.084, 0.0], [-6.011, -8.501, 0.0], [-10.018, -8.501, 0.0], [-2.004, -2.834, 0.0], [-6.011, -2.834, 0.0], [-6.011, -9.918, 2.004], [-10.018, -9.918, 2.004], [-2.004, -4.25, 2.004], [-6.011, -4.25, 2.004], [-4.007, -5.667, 2.004], [-8.014, -5.667, 2.004], [0.0, 0.0, 2.004], [-4.007, 0.0, 2.004], [-4.007, -7.084, 4.007], [-8.014, -7.084, 4.007], [-8.014, -1.417, 4.007], [-4.007, -1.417, 4.007], [-2.004, -2.834, 4.007], [-6.011, -2.834, 4.007], [-10.018, -8.501, 4.007], [-6.011, -8.501, 4.007], [-2.004, -4.25, 6.011], [-6.011, -4.25, 6.011], [-10.018, -9.918, 6.011], [-6.011, -9.918, 6.011], [0.0, 0.0, 6.011], [-4.007, 0.0, 6.011], [-8.014, -5.667, 6.011], [-4.007, -5.667, 6.011], [-8.018, -7.086, 8.012], [-4.001, -1.418, 8.012], [-4.005, -7.076, 8.029], [-8.02, -1.412, 8.028], [-6.01, -2.82, 7.982], [-6.007, -8.495, 8.006], [-10.021, -8.509, 8.012], [-2.002, -2.856, 8.038], [-8.014, -5.686, 10.027], [-4.0, -0.019, 10.03], [-8.025, -0.003, 10.049], [-4.005, -5.69, 10.065], [-6.011, -4.266, 9.977], [-6.017, -9.93, 10.014], [-2.003, -4.259, 10.081], [-10.017, -9.914, 10.042], [-6.026, -2.463, 11.532], [-10.01, -8.144, 11.7], [-6.019, -8.362, 11.846], [-2.0, -2.662, 11.938], [-4.014, -1.328, 12.077], [-7.971, -6.969, 12.089], [-8.017, -1.298, 12.118], [-4.05, -7.004, 12.128], [-5.928, -9.827, 14.711], [-5.909, -5.352, 14.75], [-5.934, -0.8, 14.829], [-1.917, -3.164, 14.79], [-9.919, -7.726, 14.869], [-7.27, -3.114, 16.186], [-3.217, -0.813, 16.134], [-7.219, -7.622, 16.201], [-3.281, -5.4, 16.175], [-11.364, -9.905, 16.231], [-8.603, -9.913, 18.414], [-8.641, -0.845, 18.428], [-4.606, -3.107, 18.403], [-8.609, -5.362, 18.427], [-4.623, -7.656, 18.43], [-5.972, -9.916, 19.84], [-5.94, -0.84, 19.808], [-1.965, -3.118, 19.827], [-5.948, -5.358, 19.822], [-9.949, -7.648, 19.815], [-3.331, -0.855, 22.125], [-7.301, -3.117, 22.098], [-3.317, -5.383, 22.129], [-7.304, -7.652, 22.117], [-11.318, -9.896, 22.112], [-0.636, -0.854, 23.504], [-4.67, -3.123, 23.522], [-8.641, -5.378, 23.517], [-4.655, -7.643, 23.533], [-8.668, -9.9, 23.515]]}, "structure_relaxed_in_r2scan": {"lattice_angstrom": [[-8.015, 0.0, 0.0], [-4.007, -11.334, 0.0], [-5.223, -4.548, 41.96]], "species": ["Sb", "Sb", "Sb", "Sb", "Sb", "Sb", "Sb", "Sb", "Sb", "Sb", "Se", "Se", "Se", "Se", "Zn", "Zn", "Zn", "Zn", "Se", "Se", "Se", "Se", "Zn", "Zn", "Zn", "Zn", "Zn", "Zn", "Zn", "Zn", "Se", "Se", "Se", "Se", "Se", "Se", "Se", "Se", "Zn", "Zn", "Zn", "Zn", "Se", "Se", "Se", "Se", "Zn", "Zn", "Zn", "Zn", "Se", "Se", "Se", "Se", "Zn", "Zn", "Zn", "Zn", "Se", "Se", "Se", "Se", "Zn", "Zn", "Zn", "Zn", "Se", "Se", "Se", "Se", "Zn", "Zn", "Zn", "Zn", "Se", "Se", "Se", "Se", "Zn", "Zn", "Zn", "Zn", "Se", "Se", "Se", "Se", "Zn", "Zn", "Zn", "Zn", "Se", "Se", "Se", "Se", "Zn", "Zn", "Zn", "Zn", "Zn", "Zn", "Zn", "Zn", "Se", "Se", "Se", "Se", "Zn", "Zn", "Zn", "Zn", "Se", "Se", "Se", "Se", "Sb", "Sb", "Sb", "Sb", "Sb", "Sb", "Sb", "Sb", "Sb", "Sb", "Sb", "Sb", "Sb", "Sb", "Sb", "Sb", "Sb", "Sb", "Sb", "Sb", "Sb", "Sb", "Sb", "Sb", "Sb", "Sb", "Sb", "Sb", "Sb", "Sb"], "cartesian_positions_angstrom": [[-8.663, -9.916, -16.264], [-8.72, -5.409, -16.215], [-0.776, -0.824, -16.154], [-4.798, -7.639, -16.228], [-4.74, -3.126, -16.21], [-10.1, -7.724, -14.891], [-2.082, -3.18, -14.79], [-6.066, -0.803, -14.833], [-6.09, -5.356, -14.758], [-6.092, -9.842, -14.71], [-7.988, -7.007, -12.121], [-4.013, -1.298, -12.11], [-4.054, -6.979, -12.093], [-8.02, -1.325, -12.077], [-6.016, -8.344, -11.81], [-2.019, -2.664, -11.938], [-10.034, -8.146, -11.652], [-6.006, -2.46, -11.522], [-10.023, -9.924, -10.019], [-2.008, -4.257, -10.075], [-6.009, -9.931, -9.998], [-6.014, -4.268, -9.968], [-8.019, -5.688, -10.072], [-3.997, -0.011, -10.052], [-8.026, -0.021, -10.035], [-4.009, -5.686, -10.042], [-2.006, -2.853, -8.041], [-10.016, -8.502, -8.008], [-6.014, -8.487, -8.004], [-6.011, -2.818, -7.981], [-4.003, -1.414, -8.021], [-8.019, -7.073, -8.025], [-8.022, -1.418, -8.009], [-4.004, -7.081, -8.012], [-10.018, -9.918, -6.011], [-6.011, -9.918, -6.011], [-6.011, -4.25, -6.011], [-2.004, -4.25, -6.011], [-8.014, -5.667, -6.011], [-4.007, -5.667, -6.011], [-4.007, 0.0, -6.011], [0.0, 0.0, -6.011], [-8.014, -7.084, -4.007], [-4.007, -7.084, -4.007], [-4.007, -1.417, -4.007], [-8.014, -1.417, -4.007], [-6.011, -2.834, -4.007], [-2.004, -2.834, -4.007], [-6.011, -8.501, -4.007], [-10.018, -8.501, -4.007], [-6.011, -4.25, -2.004], [-2.004, -4.25, -2.004], [-6.011, -9.918, -2.004], [-10.018, -9.918, -2.004], [-4.007, 0.0, -2.004], [0.0, 0.0, -2.004], [-4.007, -5.667, -2.004], [-8.014, -5.667, -2.004], [-4.007, -1.417, 0.0], [-8.014, -1.417, 0.0], [-4.007, -7.084, 0.0], [-8.014, -7.084, 0.0], [-6.011, -8.501, 0.0], [-10.018, -8.501, 0.0], [-2.004, -2.834, 0.0], [-6.011, -2.834, 0.0], [-6.011, -9.918, 2.004], [-10.018, -9.918, 2.004], [-2.004, -4.25, 2.004], [-6.011, -4.25, 2.004], [-4.007, -5.667, 2.004], [-8.014, -5.667, 2.004], [0.0, 0.0, 2.004], [-4.007, 0.0, 2.004], [-4.007, -7.084, 4.007], [-8.014, -7.084, 4.007], [-8.014, -1.417, 4.007], [-4.007, -1.417, 4.007], [-2.004, -2.834, 4.007], [-6.011, -2.834, 4.007], [-10.018, -8.501, 4.007], [-6.011, -8.501, 4.007], [-2.004, -4.25, 6.011], [-6.011, -4.25, 6.011], [-10.018, -9.918, 6.011], [-6.011, -9.918, 6.011], [0.0, 0.0, 6.011], [-4.007, 0.0, 6.011], [-8.014, -5.667, 6.011], [-4.007, -5.667, 6.011], [-8.019, -7.082, 8.011], [-4.0, -1.418, 8.01], [-4.004, -7.074, 8.025], [-8.02, -1.413, 8.021], [-6.011, -2.817, 7.98], [-6.008, -8.489, 8.004], [-10.021, -8.503, 8.009], [-2.002, -2.854, 8.041], [-8.015, -5.687, 10.04], [-3.999, -0.022, 10.037], [-8.026, -0.012, 10.052], [-4.005, -5.688, 10.07], [-6.011, -4.269, 9.966], [-6.015, -9.934, 9.998], [-2.002, -4.258, 10.076], [-10.016, -9.924, 10.021], [-6.022, -2.463, 11.519], [-10.006, -8.146, 11.656], [-6.01, -8.346, 11.808], [-1.994, -2.668, 11.943], [-4.008, -1.328, 12.078], [-7.969, -6.978, 12.09], [-8.013, -1.3, 12.11], [-4.04, -7.005, 12.119], [-5.942, -9.828, 14.704], [-5.939, -5.338, 14.75], [-5.964, -0.783, 14.826], [-1.935, -3.168, 14.788], [-9.949, -7.714, 14.886], [-7.287, -3.105, 16.206], [-3.239, -0.81, 16.147], [-7.233, -7.62, 16.218], [-3.311, -5.397, 16.209], [-11.39, -9.896, 16.261], [-8.598, -9.909, 18.444], [-8.649, -0.839, 18.442], [-4.608, -3.109, 18.424], [-8.622, -5.354, 18.447], [-4.629, -7.666, 18.444], [-5.964, -9.908, 19.879], [-5.942, -0.837, 19.835], [-1.964, -3.103, 19.86], [-5.95, -5.358, 19.847], [-9.953, -7.644, 19.843], [-3.318, -0.859, 22.104], [-7.288, -3.135, 22.071], [-3.306, -5.382, 22.113], [-7.294, -7.661, 22.086], [-11.304, -9.906, 22.1], [-0.617, -0.868, 23.491], [-4.659, -3.119, 23.511], [-8.617, -5.38, 23.513], [-4.645, -7.648, 23.514], [-8.64, -9.897, 23.512]]}}, {"contact_face": "(10-11)", "contact_strains_percent": [6.2, -2.9], "area_angstrom2": 90.8, "formula": "Sb40Se52Zn52", "electron_barrier_eV": 1.05, "hole_barrier_eV": 1.24, "interface_energy_J_per_m2": 0.64, "k_mesh": [4, 2, 1], "largest_force_eV_per_angstrom": 0.043, "relaxation_settled": true, "thickest_mixed_layer_angstrom": 0.0, "contact_atoms": 40, "contact_atoms_over_3.6_angstrom_from_the_semiconductors": 32, "structure_from_the_learned_potential": {"lattice_angstrom": [[-8.015, 0.0, 0.0], [-4.007, -11.334, 0.0], [-2.773, 2.288, 41.953]], "species": ["Sb", "Sb", "Sb", "Sb", "Sb", "Sb", "Sb", "Sb", "Sb", "Sb", "Se", "Se", "Se", "Se", "Zn", "Zn", "Zn", "Zn", "Se", "Se", "Se", "Se", "Zn", "Zn", "Zn", "Zn", "Zn", "Zn", "Zn", "Zn", "Se", "Se", "Se", "Se", "Se", "Se", "Se", "Se", "Zn", "Zn", "Zn", "Zn", "Se", "Se", "Se", "Se", "Zn", "Zn", "Zn", "Zn", "Se", "Se", "Se", "Se", "Zn", "Zn", "Zn", "Zn", "Se", "Se", "Se", "Se", "Zn", "Zn", "Zn", "Zn", "Se", "Se", "Se", "Se", "Zn", "Zn", "Zn", "Zn", "Se", "Se", "Se", "Se", "Zn", "Zn", "Zn", "Zn", "Se", "Se", "Se", "Se", "Zn", "Zn", "Zn", "Zn", "Se", "Se", "Se", "Se", "Zn", "Zn", "Zn", "Zn", "Zn", "Zn", "Zn", "Zn", "Se", "Se", "Se", "Se", "Zn", "Zn", "Zn", "Zn", "Se", "Se", "Se", "Se", "Sb", "Sb", "Sb", "Sb", "Sb", "Sb", "Sb", "Sb", "Sb", "Sb", "Sb", "Sb", "Sb", "Sb", "Sb", "Sb", "Sb", "Sb", "Sb", "Sb", "Sb", "Sb", "Sb", "Sb", "Sb", "Sb", "Sb", "Sb", "Sb", "Sb"], "cartesian_positions_angstrom": [[-7.35, -4.248, -16.229], [-7.271, -8.794, -16.18], [-3.211, -1.977, -16.202], [-11.292, -11.078, -16.174], [-3.221, -6.5, -16.128], [-5.905, -2.072, -14.859], [-5.935, -6.482, -14.815], [-9.93, -8.845, -14.776], [-5.907, -11.04, -14.743], [-1.914, -4.172, -14.705], [-8.061, -1.336, -12.128], [-8.016, -6.963, -12.119], [-3.96, -1.297, -12.091], [-4.013, -6.99, -12.072], [-10.014, -8.327, -11.934], [-2.013, -2.697, -11.847], [-6.003, -2.477, -11.713], [-6.026, -8.129, -11.535], [-6.01, -4.243, -10.047], [-10.017, -9.927, -10.079], [-2.007, -4.262, -10.013], [-6.01, -9.932, -9.979], [-8.012, -0.024, -10.065], [-8.022, -5.67, -10.049], [-4.0, -5.68, -10.026], [-4.006, -0.018, -10.027], [-10.016, -8.522, -8.038], [-6.014, -2.842, -8.014], [-2.0, -2.828, -8.006], [-6.009, -8.488, -7.982], [-8.019, -7.079, -8.028], [-8.012, -1.408, -8.029], [-4.001, -7.084, -8.012], [-4.011, -1.418, -8.013], [-10.018, -9.918, -6.011], [-6.011, -9.918, -6.011], [-6.011, -4.25, -6.011], [-2.004, -4.25, -6.011], [-8.014, -5.667, -6.011], [-4.007, -5.667, -6.011], [-4.007, 0.0, -6.011], [0.0, 0.0, -6.011], [-8.014, -7.084, -4.007], [-4.007, -7.084, -4.007], [-4.007, -1.417, -4.007], [-8.014, -1.417, -4.007], [-6.011, -2.834, -4.007], [-2.004, -2.834, -4.007], [-6.011, -8.501, -4.007], [-10.018, -8.501, -4.007], [-6.011, -4.25, -2.004], [-2.004, -4.25, -2.004], [-6.011, -9.918, -2.004], [-10.018, -9.918, -2.004], [-4.007, 0.0, -2.004], [0.0, 0.0, -2.004], [-4.007, -5.667, -2.004], [-8.014, -5.667, -2.004], [-4.007, -1.417, 0.0], [-8.014, -1.417, 0.0], [-4.007, -7.084, 0.0], [-8.014, -7.084, 0.0], [-6.011, -8.501, 0.0], [-10.018, -8.501, 0.0], [-2.004, -2.834, 0.0], [-6.011, -2.834, 0.0], [-6.011, -9.918, 2.004], [-10.018, -9.918, 2.004], [-2.004, -4.25, 2.004], [-6.011, -4.25, 2.004], [-4.007, -5.667, 2.004], [-8.014, -5.667, 2.004], [0.0, 0.0, 2.004], [-4.007, 0.0, 2.004], [-4.007, -7.084, 4.007], [-8.014, -7.084, 4.007], [-8.014, -1.417, 4.007], [-4.007, -1.417, 4.007], [-2.004, -2.834, 4.007], [-6.011, -2.834, 4.007], [-10.018, -8.501, 4.007], [-6.011, -8.501, 4.007], [-2.004, -4.25, 6.011], [-6.011, -4.25, 6.011], [-10.018, -9.918, 6.011], [-6.011, -9.918, 6.011], [0.0, 0.0, 6.011], [-4.007, 0.0, 6.011], [-8.014, -5.667, 6.011], [-4.007, -5.667, 6.011], [-4.013, -7.085, 8.012], [-4.004, -1.417, 8.014], [-8.016, -1.408, 8.029], [-8.009, -7.079, 8.028], [-10.017, -8.488, 7.982], [-6.012, -2.828, 8.006], [-1.999, -2.84, 8.011], [-6.011, -8.524, 8.038], [-4.015, -5.682, 10.027], [-4.008, -0.018, 10.03], [-8.004, -5.67, 10.048], [-8.016, -0.024, 10.067], [-10.02, -9.933, 9.979], [-6.007, -4.261, 10.013], [-2.005, -4.246, 10.04], [-6.013, -9.926, 10.081], [-10.005, -8.127, 11.531], [-2.014, -2.477, 11.698], [-6.018, -8.325, 11.934], [-6.003, -2.699, 11.852], [-4.004, -6.99, 12.073], [-4.053, -1.301, 12.092], [-8.015, -6.962, 12.12], [-7.973, -1.34, 12.128], [-6.1, -4.163, 14.716], [-10.117, -11.028, 14.746], [-6.099, -8.83, 14.787], [-10.099, -6.474, 14.828], [-2.109, -2.054, 14.869], [-4.792, -6.487, 16.141], [-0.723, 0.266, 16.18], [-4.8, -1.964, 16.209], [-8.677, -4.241, 16.232], [-8.755, -8.79, 16.186], [-3.413, -8.764, 18.415], [-7.404, -6.506, 18.431], [-3.427, -4.241, 18.425], [-7.411, -1.979, 18.435], [-7.423, -11.027, 18.434], [-2.079, -1.981, 19.83], [-6.074, 0.314, 19.828], [-6.057, -8.78, 19.834], [-10.088, -6.503, 19.823], [-6.07, -4.243, 19.844], [-8.73, -8.749, 22.123], [-4.725, -6.504, 22.127], [-8.716, -4.232, 22.139], [-4.731, -1.968, 22.11], [-4.705, -11.042, 22.129], [-7.362, -1.972, 23.534], [-3.385, 0.294, 23.519], [-3.362, -8.76, 23.526], [-7.382, -6.496, 23.546], [-3.392, -4.229, 23.528]]}, "structure_relaxed_in_r2scan": {"lattice_angstrom": [[-8.015, 0.0, 0.0], [-4.007, -11.334, 0.0], [-2.809, 2.281, 41.971]], "species": ["Sb", "Sb", "Sb", "Sb", "Sb", "Sb", "Sb", "Sb", "Sb", "Sb", "Se", "Se", "Se", "Se", "Zn", "Zn", "Zn", "Zn", "Se", "Se", "Se", "Se", "Zn", "Zn", "Zn", "Zn", "Zn", "Zn", "Zn", "Zn", "Se", "Se", "Se", "Se", "Se", "Se", "Se", "Se", "Zn", "Zn", "Zn", "Zn", "Se", "Se", "Se", "Se", "Zn", "Zn", "Zn", "Zn", "Se", "Se", "Se", "Se", "Zn", "Zn", "Zn", "Zn", "Se", "Se", "Se", "Se", "Zn", "Zn", "Zn", "Zn", "Se", "Se", "Se", "Se", "Zn", "Zn", "Zn", "Zn", "Se", "Se", "Se", "Se", "Zn", "Zn", "Zn", "Zn", "Se", "Se", "Se", "Se", "Zn", "Zn", "Zn", "Zn", "Se", "Se", "Se", "Se", "Zn", "Zn", "Zn", "Zn", "Zn", "Zn", "Zn", "Zn", "Se", "Se", "Se", "Se", "Zn", "Zn", "Zn", "Zn", "Se", "Se", "Se", "Se", "Sb", "Sb", "Sb", "Sb", "Sb", "Sb", "Sb", "Sb", "Sb", "Sb", "Sb", "Sb", "Sb", "Sb", "Sb", "Sb", "Sb", "Sb", "Sb", "Sb", "Sb", "Sb", "Sb", "Sb", "Sb", "Sb", "Sb", "Sb", "Sb", "Sb"], "cartesian_positions_angstrom": [[-7.367, -4.235, -16.262], [-7.279, -8.778, -16.206], [-3.216, -1.957, -16.224], [-11.317, -11.067, -16.215], [-3.231, -6.482, -16.154], [-5.929, -2.047, -14.889], [-5.949, -6.46, -14.827], [-9.94, -8.836, -14.792], [-5.925, -11.011, -14.751], [-1.923, -4.164, -14.712], [-8.044, -1.339, -12.121], [-8.012, -6.966, -12.111], [-3.96, -1.312, -12.092], [-4.006, -6.998, -12.079], [-10.005, -8.332, -11.936], [-2.0, -2.678, -11.81], [-5.997, -2.478, -11.656], [-6.022, -8.132, -11.522], [-6.007, -4.257, -10.022], [-10.015, -9.926, -10.074], [-2.007, -4.267, -9.999], [-6.01, -9.936, -9.967], [-8.012, -0.023, -10.071], [-8.025, -5.679, -10.052], [-3.998, -5.689, -10.037], [-4.006, -0.021, -10.04], [-10.016, -8.521, -8.041], [-6.013, -2.836, -8.009], [-2.001, -2.822, -8.005], [-6.01, -8.485, -7.981], [-8.019, -7.081, -8.021], [-8.011, -1.407, -8.025], [-4.0, -7.085, -8.01], [-4.011, -1.415, -8.012], [-10.018, -9.918, -6.011], [-6.011, -9.918, -6.011], [-6.011, -4.25, -6.011], [-2.004, -4.25, -6.011], [-8.014, -5.667, -6.011], [-4.007, -5.667, -6.011], [-4.007, 0.0, -6.011], [0.0, 0.0, -6.011], [-8.014, -7.084, -4.007], [-4.007, -7.084, -4.007], [-4.007, -1.417, -4.007], [-8.014, -1.417, -4.007], [-6.011, -2.834, -4.007], [-2.004, -2.834, -4.007], [-6.011, -8.501, -4.007], [-10.018, -8.501, -4.007], [-6.011, -4.25, -2.004], [-2.004, -4.25, -2.004], [-6.011, -9.918, -2.004], [-10.018, -9.918, -2.004], [-4.007, 0.0, -2.004], [0.0, 0.0, -2.004], [-4.007, -5.667, -2.004], [-8.014, -5.667, -2.004], [-4.007, -1.417, 0.0], [-8.014, -1.417, 0.0], [-4.007, -7.084, 0.0], [-8.014, -7.084, 0.0], [-6.011, -8.501, 0.0], [-10.018, -8.501, 0.0], [-2.004, -2.834, 0.0], [-6.011, -2.834, 0.0], [-6.011, -9.918, 2.004], [-10.018, -9.918, 2.004], [-2.004, -4.25, 2.004], [-6.011, -4.25, 2.004], [-4.007, -5.667, 2.004], [-8.014, -5.667, 2.004], [0.0, 0.0, 2.004], [-4.007, 0.0, 2.004], [-4.007, -7.084, 4.007], [-8.014, -7.084, 4.007], [-8.014, -1.417, 4.007], [-4.007, -1.417, 4.007], [-2.004, -2.834, 4.007], [-6.011, -2.834, 4.007], [-10.018, -8.501, 4.007], [-6.011, -8.501, 4.007], [-2.004, -4.25, 6.011], [-6.011, -4.25, 6.011], [-10.018, -9.918, 6.011], [-6.011, -9.918, 6.011], [0.0, 0.0, 6.011], [-4.007, 0.0, 6.011], [-8.014, -5.667, 6.011], [-4.007, -5.667, 6.011], [-4.014, -7.086, 8.01], [-4.003, -1.414, 8.012], [-8.018, -1.406, 8.026], [-8.009, -7.081, 8.021], [-10.018, -8.485, 7.981], [-6.013, -2.821, 8.004], [-2.0, -2.836, 8.008], [-6.012, -8.522, 8.041], [-4.016, -5.69, 10.037], [-4.007, -0.02, 10.041], [-8.003, -5.68, 10.052], [-8.017, -0.022, 10.072], [-10.019, -9.936, 9.968], [-6.007, -4.268, 9.997], [-2.006, -4.258, 10.02], [-6.013, -9.926, 10.076], [-10.008, -8.129, 11.522], [-2.016, -2.481, 11.655], [-6.022, -8.334, 11.941], [-6.012, -2.675, 11.802], [-4.008, -6.996, 12.079], [-4.052, -1.313, 12.092], [-8.015, -6.967, 12.111], [-7.983, -1.34, 12.122], [-6.074, -4.173, 14.714], [-10.092, -11.019, 14.76], [-6.08, -8.84, 14.794], [-10.068, -6.46, 14.83], [-2.073, -2.052, 14.891], [-4.767, -6.485, 16.157], [-0.695, 0.263, 16.218], [-4.783, -1.965, 16.229], [-8.646, -4.242, 16.262], [-8.74, -8.784, 16.212], [-3.418, -8.766, 18.446], [-7.389, -6.503, 18.439], [-3.428, -4.237, 18.462], [-7.4, -1.986, 18.452], [-7.413, -11.017, 18.454], [-2.07, -1.976, 19.857], [-6.075, 0.305, 19.856], [-6.066, -8.775, 19.875], [-10.073, -6.51, 19.85], [-6.071, -4.252, 19.882], [-8.751, -8.748, 22.11], [-4.733, -6.49, 22.105], [-8.739, -4.223, 22.121], [-4.733, -1.967, 22.083], [-4.717, -11.026, 22.117], [-7.37, -1.963, 23.508], [-3.402, 0.286, 23.514], [-3.389, -8.747, 23.526], [-7.389, -6.495, 23.522], [-3.416, -4.226, 23.53]]}}, {"contact_face": "(0001)", "contact_strains_percent": [6.6, 4.4], "area_angstrom2": 90.8, "formula": "Sb40Se52Zn52", "electron_barrier_eV": 1.07, "hole_barrier_eV": 1.22, "interface_energy_J_per_m2": 0.54, "k_mesh": [4, 2, 1], "largest_force_eV_per_angstrom": 0.046, "relaxation_settled": true, "thickest_mixed_layer_angstrom": 0.0, "contact_atoms": 40, "contact_atoms_over_3.6_angstrom_from_the_semiconductors": 32, "structure_from_the_learned_potential": {"lattice_angstrom": [[-8.015, 0.0, 0.0], [-4.007, -11.334, 0.0], [2.762, -2.349, 41.979]], "species": ["Sb", "Sb", "Sb", "Sb", "Sb", "Sb", "Sb", "Sb", "Sb", "Sb", "Se", "Se", "Se", "Se", "Zn", "Zn", "Zn", "Zn", "Se", "Se", "Se", "Se", "Zn", "Zn", "Zn", "Zn", "Zn", "Zn", "Zn", "Zn", "Se", "Se", "Se", "Se", "Se", "Se", "Se", "Se", "Zn", "Zn", "Zn", "Zn", "Se", "Se", "Se", "Se", "Zn", "Zn", "Zn", "Zn", "Se", "Se", "Se", "Se", "Zn", "Zn", "Zn", "Zn", "Se", "Se", "Se", "Se", "Zn", "Zn", "Zn", "Zn", "Se", "Se", "Se", "Se", "Zn", "Zn", "Zn", "Zn", "Se", "Se", "Se", "Se", "Zn", "Zn", "Zn", "Zn", "Se", "Se", "Se", "Se", "Zn", "Zn", "Zn", "Zn", "Se", "Se", "Se", "Se", "Zn", "Zn", "Zn", "Zn", "Zn", "Zn", "Zn", "Zn", "Se", "Se", "Se", "Se", "Zn", "Zn", "Zn", "Zn", "Se", "Se", "Se", "Se", "Sb", "Sb", "Sb", "Sb", "Sb", "Sb", "Sb", "Sb", "Sb", "Sb", "Sb", "Sb", "Sb", "Sb", "Sb", "Sb", "Sb", "Sb", "Sb", "Sb", "Sb", "Sb", "Sb", "Sb", "Sb", "Sb", "Sb", "Sb", "Sb", "Sb"], "cartesian_positions_angstrom": [[-8.697, -3.885, -16.229], [-4.71, -10.694, -16.234], [-4.815, -1.59, -16.219], [-8.785, -8.42, -16.2], [-4.771, -6.136, -16.142], [-2.104, -1.637, -14.896], [-6.107, -8.498, -14.825], [-10.101, -6.108, -14.793], [-6.095, -3.822, -14.741], [-10.125, -10.658, -14.761], [-7.994, -1.341, -12.141], [-8.028, -6.938, -12.112], [-3.981, -6.987, -12.09], [-4.04, -1.323, -12.086], [-6.013, -2.715, -11.922], [-6.02, -8.269, -11.907], [-2.011, -2.457, -11.586], [-9.996, -8.151, -11.553], [-6.016, -9.92, -10.095], [-6.006, -4.255, -10.04], [-2.002, -4.261, -10.002], [-10.019, -9.938, -9.981], [-8.018, -0.02, -10.079], [-4.018, -5.684, -10.033], [-4.009, -0.024, -10.036], [-7.994, -5.671, -10.031], [-6.01, -8.528, -8.041], [-6.012, -2.835, -8.019], [-1.999, -2.829, -7.996], [-10.019, -8.489, -7.984], [-8.014, -1.403, -8.035], [-8.007, -7.084, -8.021], [-4.016, -7.085, -8.016], [-4.006, -1.414, -8.012], [-10.018, -9.918, -6.011], [-6.011, -9.918, -6.011], [-6.011, -4.25, -6.011], [-2.004, -4.25, -6.011], [-8.014, -5.667, -6.011], [-4.007, -5.667, -6.011], [-4.007, 0.0, -6.011], [0.0, 0.0, -6.011], [-8.014, -7.084, -4.007], [-4.007, -7.084, -4.007], [-4.007, -1.417, -4.007], [-8.014, -1.417, -4.007], [-6.011, -2.834, -4.007], [-2.004, -2.834, -4.007], [-6.011, -8.501, -4.007], [-10.018, -8.501, -4.007], [-6.011, -4.25, -2.004], [-2.004, -4.25, -2.004], [-6.011, -9.918, -2.004], [-10.018, -9.918, -2.004], [-4.007, 0.0, -2.004], [0.0, 0.0, -2.004], [-4.007, -5.667, -2.004], [-8.014, -5.667, -2.004], [-4.007, -1.417, 0.0], [-8.014, -1.417, 0.0], [-4.007, -7.084, 0.0], [-8.014, -7.084, 0.0], [-6.011, -8.501, 0.0], [-10.018, -8.501, 0.0], [-2.004, -2.834, 0.0], [-6.011, -2.834, 0.0], [-6.011, -9.918, 2.004], [-10.018, -9.918, 2.004], [-2.004, -4.25, 2.004], [-6.011, -4.25, 2.004], [-4.007, -5.667, 2.004], [-8.014, -5.667, 2.004], [0.0, 0.0, 2.004], [-4.007, 0.0, 2.004], [-4.007, -7.084, 4.007], [-8.014, -7.084, 4.007], [-8.014, -1.417, 4.007], [-4.007, -1.417, 4.007], [-2.004, -2.834, 4.007], [-6.011, -2.834, 4.007], [-10.018, -8.501, 4.007], [-6.011, -8.501, 4.007], [-2.004, -4.25, 6.011], [-6.011, -4.25, 6.011], [-10.018, -9.918, 6.011], [-6.011, -9.918, 6.011], [0.0, 0.0, 6.011], [-4.007, 0.0, 6.011], [-8.014, -5.667, 6.011], [-4.007, -5.667, 6.011], [-4.007, -1.414, 8.013], [-3.998, -7.086, 8.014], [-8.022, -7.086, 8.022], [-8.014, -1.403, 8.035], [-6.008, -8.489, 7.984], [-6.013, -2.829, 7.996], [-2.0, -2.833, 8.016], [-10.017, -8.53, 8.042], [-3.993, -5.687, 10.03], [-4.004, -0.024, 10.036], [-8.032, -5.674, 10.034], [-8.009, -0.022, 10.079], [-6.009, -9.938, 9.98], [-6.011, -4.263, 10.0], [-2.007, -4.259, 10.032], [-10.014, -9.922, 10.096], [-6.029, -8.142, 11.544], [-6.004, -2.463, 11.592], [-10.01, -8.28, 11.919], [-2.004, -2.721, 11.912], [-3.972, -1.328, 12.083], [-4.028, -6.985, 12.087], [-8.004, -6.944, 12.113], [-8.039, -1.349, 12.138], [-1.923, -3.878, 14.747], [-5.911, -10.713, 14.768], [-5.928, -6.175, 14.816], [-9.933, -8.563, 14.827], [-5.913, -1.716, 14.897], [-3.235, -6.194, 16.144], [-7.255, -8.48, 16.207], [-3.204, -1.644, 16.218], [-11.321, -10.766, 16.226], [-7.335, -3.946, 16.238], [-8.628, -6.207, 18.44], [-4.601, -3.954, 18.429], [-8.635, -1.692, 18.453], [-8.607, -10.746, 18.444], [-4.615, -8.478, 18.427], [-5.962, -10.731, 19.847], [-9.967, -8.487, 19.833], [-5.949, -6.205, 19.828], [-1.962, -3.956, 19.855], [-5.94, -1.688, 19.833], [-7.318, -8.476, 22.145], [-3.3, -6.232, 22.127], [-7.334, -3.959, 22.14], [-3.31, -1.671, 22.129], [-11.317, -10.76, 22.138], [-8.674, -1.68, 23.531], [-8.661, -10.744, 23.546], [-4.644, -8.481, 23.541], [-8.671, -6.222, 23.545], [-4.642, -3.961, 23.526]]}, "structure_relaxed_in_r2scan": {"lattice_angstrom": [[-8.015, 0.0, 0.0], [-4.007, -11.334, 0.0], [2.798, -2.362, 41.99]], "species": ["Sb", "Sb", "Sb", "Sb", "Sb", "Sb", "Sb", "Sb", "Sb", "Sb", "Se", "Se", "Se", "Se", "Zn", "Zn", "Zn", "Zn", "Se", "Se", "Se", "Se", "Zn", "Zn", "Zn", "Zn", "Zn", "Zn", "Zn", "Zn", "Se", "Se", "Se", "Se", "Se", "Se", "Se", "Se", "Zn", "Zn", "Zn", "Zn", "Se", "Se", "Se", "Se", "Zn", "Zn", "Zn", "Zn", "Se", "Se", "Se", "Se", "Zn", "Zn", "Zn", "Zn", "Se", "Se", "Se", "Se", "Zn", "Zn", "Zn", "Zn", "Se", "Se", "Se", "Se", "Zn", "Zn", "Zn", "Zn", "Se", "Se", "Se", "Se", "Zn", "Zn", "Zn", "Zn", "Se", "Se", "Se", "Se", "Zn", "Zn", "Zn", "Zn", "Se", "Se", "Se", "Se", "Zn", "Zn", "Zn", "Zn", "Zn", "Zn", "Zn", "Zn", "Se", "Se", "Se", "Se", "Zn", "Zn", "Zn", "Zn", "Se", "Se", "Se", "Se", "Sb", "Sb", "Sb", "Sb", "Sb", "Sb", "Sb", "Sb", "Sb", "Sb", "Sb", "Sb", "Sb", "Sb", "Sb", "Sb", "Sb", "Sb", "Sb", "Sb", "Sb", "Sb", "Sb", "Sb", "Sb", "Sb", "Sb", "Sb", "Sb", "Sb"], "cartesian_positions_angstrom": [[-8.682, -3.87, -16.25], [-4.688, -10.693, -16.271], [-4.801, -1.582, -16.238], [-8.773, -8.418, -16.219], [-4.76, -6.136, -16.159], [-2.081, -1.62, -14.906], [-6.089, -8.512, -14.832], [-10.082, -6.094, -14.803], [-6.082, -3.823, -14.737], [-10.109, -10.65, -14.762], [-8.003, -1.342, -12.132], [-8.033, -6.942, -12.101], [-3.99, -6.981, -12.085], [-4.044, -1.333, -12.091], [-6.025, -2.716, -11.916], [-6.025, -8.273, -11.915], [-2.015, -2.463, -11.556], [-10.006, -8.145, -11.538], [-6.016, -9.916, -10.089], [-6.008, -4.25, -10.027], [-2.005, -4.265, -9.978], [-10.019, -9.939, -9.972], [-8.019, -0.018, -10.086], [-4.024, -5.683, -10.037], [-4.008, -0.022, -10.05], [-7.995, -5.674, -10.036], [-6.011, -8.525, -8.044], [-6.013, -2.826, -8.019], [-2.0, -2.821, -7.989], [-10.02, -8.486, -7.984], [-8.015, -1.4, -8.031], [-8.008, -7.085, -8.016], [-4.017, -7.085, -8.012], [-4.006, -1.409, -8.013], [-10.018, -9.918, -6.011], [-6.011, -9.918, -6.011], [-6.011, -4.25, -6.011], [-2.004, -4.25, -6.011], [-8.014, -5.667, -6.011], [-4.007, -5.667, -6.011], [-4.007, 0.0, -6.011], [0.0, 0.0, -6.011], [-8.014, -7.084, -4.007], [-4.007, -7.084, -4.007], [-4.007, -1.417, -4.007], [-8.014, -1.417, -4.007], [-6.011, -2.834, -4.007], [-2.004, -2.834, -4.007], [-6.011, -8.501, -4.007], [-10.018, -8.501, -4.007], [-6.011, -4.25, -2.004], [-2.004, -4.25, -2.004], [-6.011, -9.918, -2.004], [-10.018, -9.918, -2.004], [-4.007, 0.0, -2.004], [0.0, 0.0, -2.004], [-4.007, -5.667, -2.004], [-8.014, -5.667, -2.004], [-4.007, -1.417, 0.0], [-8.014, -1.417, 0.0], [-4.007, -7.084, 0.0], [-8.014, -7.084, 0.0], [-6.011, -8.501, 0.0], [-10.018, -8.501, 0.0], [-2.004, -2.834, 0.0], [-6.011, -2.834, 0.0], [-6.011, -9.918, 2.004], [-10.018, -9.918, 2.004], [-2.004, -4.25, 2.004], [-6.011, -4.25, 2.004], [-4.007, -5.667, 2.004], [-8.014, -5.667, 2.004], [0.0, 0.0, 2.004], [-4.007, 0.0, 2.004], [-4.007, -7.084, 4.007], [-8.014, -7.084, 4.007], [-8.014, -1.417, 4.007], [-4.007, -1.417, 4.007], [-2.004, -2.834, 4.007], [-6.011, -2.834, 4.007], [-10.018, -8.501, 4.007], [-6.011, -8.501, 4.007], [-2.004, -4.25, 6.011], [-6.011, -4.25, 6.011], [-10.018, -9.918, 6.011], [-6.011, -9.918, 6.011], [0.0, 0.0, 6.011], [-4.007, 0.0, 6.011], [-8.014, -5.667, 6.011], [-4.007, -5.667, 6.011], [-4.009, -1.41, 8.014], [-3.998, -7.087, 8.011], [-8.021, -7.086, 8.016], [-8.013, -1.401, 8.031], [-6.009, -8.487, 7.984], [-6.014, -2.823, 7.992], [-2.001, -2.826, 8.018], [-10.017, -8.526, 8.044], [-3.99, -5.684, 10.035], [-4.006, -0.025, 10.051], [-8.035, -5.677, 10.038], [-8.011, -0.022, 10.087], [-6.011, -9.94, 9.973], [-6.01, -4.268, 9.982], [-2.006, -4.253, 10.024], [-10.014, -9.92, 10.088], [-6.023, -8.141, 11.533], [-6.002, -2.466, 11.563], [-10.008, -8.283, 11.918], [-1.994, -2.723, 11.914], [-3.971, -1.335, 12.092], [-4.023, -6.982, 12.083], [-8.001, -6.948, 12.102], [-8.031, -1.347, 12.132], [-1.943, -3.877, 14.73], [-5.935, -10.709, 14.756], [-5.963, -6.159, 14.805], [-9.954, -8.569, 14.826], [-5.946, -1.692, 14.904], [-3.264, -6.198, 16.154], [-7.274, -8.476, 16.215], [-3.223, -1.64, 16.231], [-11.355, -10.755, 16.261], [-7.364, -3.93, 16.25], [-8.645, -6.198, 18.437], [-4.596, -3.945, 18.464], [-8.646, -1.697, 18.464], [-8.613, -10.731, 18.459], [-4.611, -8.479, 18.453], [-5.964, -10.733, 19.874], [-9.962, -8.466, 19.862], [-5.966, -6.2, 19.852], [-1.956, -3.95, 19.888], [-5.942, -1.674, 19.859], [-7.295, -8.488, 22.128], [-3.292, -6.24, 22.093], [-7.309, -3.964, 22.118], [-3.302, -1.685, 22.108], [-11.31, -10.752, 22.106], [-8.65, -1.67, 23.51], [-8.65, -10.754, 23.528], [-4.62, -8.477, 23.542], [-8.666, -6.222, 23.519], [-4.616, -3.972, 23.52]]}}, {"contact_face": "(01-12)", "contact_strains_percent": [-0.1, -5.2], "area_angstrom2": 113.5, "formula": "Sb60Se75Zn75", "electron_barrier_eV": 0.87, "hole_barrier_eV": 1.42, "interface_energy_J_per_m2": 0.64, "k_mesh": [4, 2, 1], "largest_force_eV_per_angstrom": 0.048, "relaxation_settled": true, "thickest_mixed_layer_angstrom": 0.0, "contact_atoms": 60, "contact_atoms_over_3.6_angstrom_from_the_semiconductors": 52, "structure_from_the_learned_potential": {"lattice_angstrom": [[-8.015, 5.667, 0.0], [-4.007, -11.334, 0.0], [-0.308, -1.071, 47.122]], "species": ["Sb", "Sb", "Sb", "Sb", "Sb", "Sb", "Sb", "Sb", "Sb", "Sb", "Sb", "Sb", "Se", "Se", "Se", "Se", "Se", "Zn", "Zn", "Zn", "Zn", "Zn", "Zn", "Zn", "Zn", "Zn", "Zn", "Se", "Se", "Se", "Se", "Se", "Se", "Se", "Se", "Se", "Se", "Zn", "Zn", "Zn", "Zn", "Zn", "Zn", "Zn", "Zn", "Zn", "Zn", "Se", "Se", "Se", "Se", "Se", "Se", "Se", "Se", "Se", "Se", "Zn", "Zn", "Zn", "Zn", "Zn", "Se", "Se", "Se", "Se", "Se", "Zn", "Zn", "Zn", "Zn", "Zn", "Se", "Se", "Se", "Se", "Se", "Zn", "Zn", "Zn", "Zn", "Zn", "Se", "Se", "Se", "Se", "Se", "Zn", "Zn", "Zn", "Zn", "Zn", "Se", "Se", "Se", "Se", "Se", "Zn", "Zn", "Zn", "Zn", "Zn", "Se", "Se", "Se", "Se", "Se", "Zn", "Zn", "Zn", "Zn", "Zn", "Se", "Se", "Se", "Se", "Se", "Zn", "Zn", "Zn", "Zn", "Zn", "Se", "Se", "Se", "Se", "Se", "Zn", "Zn", "Zn", "Zn", "Zn", "Zn", "Zn", "Zn", "Zn", "Zn", "Se", "Se", "Se", "Se", "Se", "Se", "Se", "Se", "Se", "Se", "Zn", "Zn", "Zn", "Zn", "Zn", "Zn", "Zn", "Zn", "Zn", "Zn", "Se", "Se", "Se", "Se", "Se", "Sb", "Sb", "Sb", "Sb", "Sb", "Sb", "Sb", "Sb", "Sb", "Sb", "Sb", "Sb", "Sb", "Sb", "Sb", "Sb", "Sb", "Sb", "Sb", "Sb", "Sb", "Sb", "Sb", "Sb", "Sb", "Sb", "Sb", "Sb", "Sb", "Sb", "Sb", "Sb", "Sb", "Sb", "Sb", "Sb", "Sb", "Sb", "Sb", "Sb", "Sb", "Sb", "Sb", "Sb", "Sb", "Sb", "Sb", "Sb"], "cartesian_positions_angstrom": [[-6.114, 3.01, -17.36], [-4.128, -10.21, -17.48], [-2.097, -4.546, -17.53], [-8.113, -2.668, -17.422], [-6.125, -6.431, -17.323], [-4.08, -0.786, -16.743], [-3.438, 2.007, -17.455], [-9.449, -5.508, -17.483], [-5.39, -3.555, -17.472], [-7.391, 0.146, -17.476], [-3.436, -7.387, -17.312], [-1.434, -1.735, -17.248], [-2.024, -4.187, -14.135], [-6.01, -4.174, -14.123], [-1.993, 1.537, -14.152], [-6.018, 1.533, -14.146], [-10.01, -4.149, -14.133], [-4.017, -5.348, -13.555], [-8.001, 0.371, -13.575], [-4.022, -10.961, -13.581], [-8.024, -5.313, -13.55], [-3.998, 0.096, -14.116], [-2.038, -2.825, -12.074], [-6.028, -8.563, -12.074], [-5.967, -2.826, -12.066], [-6.001, 2.795, -12.074], [-10.011, -2.852, -12.055], [-4.018, -7.123, -11.974], [-8.004, -1.432, -12.006], [-8.014, 4.229, -12.016], [-4.005, -1.375, -12.118], [-8.012, -7.108, -11.988], [-2.006, -4.237, -10.043], [-2.003, 1.408, -10.027], [-10.016, -4.253, -10.026], [-6.006, -4.235, -10.036], [-6.01, 1.417, -10.034], [-4.004, -5.663, -9.978], [-8.014, 5.651, -9.995], [-8.015, 0.001, -9.989], [-4.007, -0.014, -10.059], [-8.006, -5.666, -9.981], [-2.011, -2.837, -8.016], [-6.01, -8.512, -8.015], [-6.009, 2.823, -8.016], [-10.016, -2.839, -8.012], [-6.002, -2.833, -8.012], [-4.008, -7.094, -8.004], [-8.015, -1.424, -8.008], [-8.014, 4.238, -8.006], [-4.007, -1.409, -8.035], [-8.012, -7.094, -8.005], [-6.011, -4.25, -6.011], [-6.011, 1.417, -6.011], [-2.004, -4.25, -6.011], [-6.011, -9.918, -6.011], [-10.018, -4.25, -6.011], [-4.007, 0.0, -6.011], [-8.014, -5.667, -6.011], [0.0, 0.0, -6.011], [-4.007, -5.667, -6.011], [-8.014, 0.0, -6.011], [-4.007, -1.417, -4.007], [-8.014, -7.084, -4.007], [-8.014, 4.25, -4.007], [-4.007, -7.084, -4.007], [-8.014, -1.417, -4.007], [-6.011, -8.501, -4.007], [-6.011, -2.834, -4.007], [-10.018, -2.834, -4.007], [-2.004, -2.834, -4.007], [-6.011, 2.834, -4.007], [-6.011, -9.918, -2.004], [-6.011, -4.25, -2.004], [-10.018, -4.25, -2.004], [-2.004, -4.25, -2.004], [-6.011, 1.417, -2.004], [-4.007, -5.667, -2.004], [-4.007, 0.0, -2.004], [-8.014, 0.0, -2.004], [-4.007, -11.334, -2.004], [-8.014, -5.667, -2.004], [-4.007, -7.084, 0.0], [-4.007, -1.417, 0.0], [-8.014, -1.417, 0.0], [-8.014, 4.25, 0.0], [-8.014, -7.084, 0.0], [-2.004, -2.834, 0.0], [-6.011, -8.501, 0.0], [-6.011, 2.834, 0.0], [-10.018, -2.834, 0.0], [-6.011, -2.834, 0.0], [-2.004, -4.25, 2.004], [-6.011, -9.918, 2.004], [-6.011, 1.417, 2.004], [-10.018, -4.25, 2.004], [-6.011, -4.25, 2.004], [-4.007, -11.334, 2.004], [-4.007, -5.667, 2.004], [-8.014, -5.667, 2.004], [-8.014, 0.0, 2.004], [-4.007, 0.0, 2.004], [-8.014, 4.25, 4.007], [-4.007, -7.084, 4.007], [-8.014, -7.084, 4.007], [-8.014, -1.417, 4.007], [-4.007, -1.417, 4.007], [-10.018, -2.834, 4.007], [-2.004, -2.834, 4.007], [-6.011, -2.834, 4.007], [-6.011, 2.834, 4.007], [-6.011, -8.501, 4.007], [-10.018, -4.25, 6.011], [-2.004, -4.25, 6.011], [-6.011, -4.25, 6.011], [-6.011, 1.417, 6.011], [-6.011, -9.918, 6.011], [-8.014, 0.0, 6.011], [-4.007, -11.334, 6.011], [-4.007, 0.0, 6.011], [-8.014, -5.667, 6.011], [-4.007, -5.667, 6.011], [-8.015, 4.24, 8.006], [-4.009, -1.428, 8.006], [-4.009, -7.091, 8.008], [-8.015, -1.409, 8.034], [-8.018, -7.095, 8.004], [-6.011, -8.506, 8.011], [-2.004, -2.842, 8.013], [-10.011, -2.833, 8.012], [-6.013, 2.821, 8.017], [-6.019, -2.837, 8.015], [-8.009, 5.668, 9.983], [-4.01, -0.011, 9.993], [-8.018, -5.665, 9.98], [-4.012, -5.665, 9.989], [-8.017, -0.013, 10.056], [-2.006, -4.252, 10.027], [-2.005, 1.415, 10.026], [-10.018, -4.237, 10.034], [-6.015, 1.412, 10.033], [-6.018, -4.239, 10.04], [-8.017, 4.232, 11.994], [-4.009, -1.437, 12.01], [-8.024, -1.382, 12.111], [-8.03, -7.12, 11.981], [-4.001, -7.096, 12.005], [-6.007, -8.517, 12.054], [-1.996, -2.869, 12.059], [-9.988, -2.836, 12.069], [-6.035, 2.78, 12.079], [-6.05, -2.82, 12.066], [-4.016, -10.982, 13.572], [-4.012, 0.375, 13.573], [-8.027, 0.067, 14.118], [-3.995, -5.29, 13.573], [-8.032, -5.33, 13.545], [-1.999, 1.528, 14.131], [-2.008, -4.128, 14.132], [-10.021, -4.164, 14.132], [-6.015, 1.505, 14.146], [-6.031, -4.175, 14.132], [-6.555, -7.506, 17.405], [-4.611, -1.831, 17.402], [-8.564, -3.681, 17.411], [-6.612, 1.871, 17.531], [-2.558, -5.612, 17.355], [-4.55, -11.295, 17.345], [-7.932, -0.868, 16.741], [-3.859, -8.466, 17.436], [-9.883, -6.592, 17.303], [-3.887, 0.99, 17.494], [-1.884, -2.792, 17.501], [-5.883, -4.689, 17.472], [-4.856, -1.854, 20.287], [-6.834, -7.521, 20.365], [-2.793, -5.657, 20.327], [-6.851, 1.914, 20.437], [-0.8, 0.016, 20.363], [-8.835, -3.734, 20.342], [-3.561, -8.444, 20.372], [-1.566, -2.768, 20.444], [-9.567, -6.546, 20.276], [-5.527, -4.668, 20.413], [-7.573, -0.882, 20.472], [-3.533, 1.009, 20.427], [-5.829, -4.722, 23.524], [-3.824, 0.984, 23.583], [-3.812, -8.48, 23.616], [-7.789, -0.922, 23.383], [-1.802, -2.814, 23.666], [-9.816, -6.574, 23.487], [-4.474, -11.269, 23.489], [-2.47, -5.598, 23.487], [-6.491, 1.976, 23.658], [-6.486, -7.514, 23.594], [-8.495, -3.726, 23.567], [-4.5, -1.832, 23.712], [-6.737, -7.54, 26.821], [-4.745, -1.858, 26.617], [-4.756, -11.317, 26.728], [-8.772, -3.766, 26.736], [-2.752, -5.65, 26.664], [-6.791, 1.924, 26.785], [-1.512, -2.765, 26.866], [-3.49, -8.442, 26.794], [-7.462, -0.888, 26.769], [-3.483, 0.99, 26.748], [-9.468, -6.569, 26.702], [-5.471, -4.653, 26.729]]}, "structure_relaxed_in_r2scan": {"lattice_angstrom": [[-8.015, 5.667, 0.0], [-4.007, -11.334, 0.0], [-0.3, -1.085, 47.209]], "species": ["Sb", "Sb", "Sb", "Sb", "Sb", "Sb", "Sb", "Sb", "Sb", "Sb", "Sb", "Sb", "Se", "Se", "Se", "Se", "Se", "Zn", "Zn", "Zn", "Zn", "Zn", "Zn", "Zn", "Zn", "Zn", "Zn", "Se", "Se", "Se", "Se", "Se", "Se", "Se", "Se", "Se", "Se", "Zn", "Zn", "Zn", "Zn", "Zn", "Zn", "Zn", "Zn", "Zn", "Zn", "Se", "Se", "Se", "Se", "Se", "Se", "Se", "Se", "Se", "Se", "Zn", "Zn", "Zn", "Zn", "Zn", "Se", "Se", "Se", "Se", "Se", "Zn", "Zn", "Zn", "Zn", "Zn", "Se", "Se", "Se", "Se", "Se", "Zn", "Zn", "Zn", "Zn", "Zn", "Se", "Se", "Se", "Se", "Se", "Zn", "Zn", "Zn", "Zn", "Zn", "Se", "Se", "Se", "Se", "Se", "Zn", "Zn", "Zn", "Zn", "Zn", "Se", "Se", "Se", "Se", "Se", "Zn", "Zn", "Zn", "Zn", "Zn", "Se", "Se", "Se", "Se", "Se", "Zn", "Zn", "Zn", "Zn", "Zn", "Se", "Se", "Se", "Se", "Se", "Zn", "Zn", "Zn", "Zn", "Zn", "Zn", "Zn", "Zn", "Zn", "Zn", "Se", "Se", "Se", "Se", "Se", "Se", "Se", "Se", "Se", "Se", "Zn", "Zn", "Zn", "Zn", "Zn", "Zn", "Zn", "Zn", "Zn", "Zn", "Se", "Se", "Se", "Se", "Se", "Sb", "Sb", "Sb", "Sb", "Sb", "Sb", "Sb", "Sb", "Sb", "Sb", "Sb", "Sb", "Sb", "Sb", "Sb", "Sb", "Sb", "Sb", "Sb", "Sb", "Sb", "Sb", "Sb", "Sb", "Sb", "Sb", "Sb", "Sb", "Sb", "Sb", "Sb", "Sb", "Sb", "Sb", "Sb", "Sb", "Sb", "Sb", "Sb", "Sb", "Sb", "Sb", "Sb", "Sb", "Sb", "Sb", "Sb", "Sb"], "cartesian_positions_angstrom": [[-6.112, 3.047, -17.374], [-4.141, -10.168, -17.512], [-2.088, -4.528, -17.574], [-8.106, -2.652, -17.458], [-6.12, -6.393, -17.37], [-4.086, -0.742, -16.783], [-3.44, 2.018, -17.438], [-9.462, -5.499, -17.548], [-5.392, -3.553, -17.532], [-7.375, 0.145, -17.55], [-3.426, -7.381, -17.396], [-1.424, -1.757, -17.263], [-2.019, -4.185, -14.117], [-6.006, -4.176, -14.112], [-1.988, 1.522, -14.134], [-6.014, 1.507, -14.124], [-10.005, -4.152, -14.132], [-4.011, -5.339, -13.522], [-8.003, 0.376, -13.541], [-4.011, -10.953, -13.545], [-8.017, -5.308, -13.523], [-3.992, 0.068, -14.146], [-2.039, -2.826, -12.076], [-6.027, -8.568, -12.079], [-5.96, -2.828, -12.071], [-5.999, 2.785, -12.081], [-10.01, -2.854, -12.065], [-4.015, -7.129, -11.954], [-8.002, -1.443, -11.983], [-8.01, 4.222, -11.995], [-4.002, -1.375, -12.106], [-8.011, -7.116, -11.969], [-2.005, -4.238, -10.031], [-2.001, 1.406, -10.019], [-10.015, -4.254, -10.021], [-6.003, -4.238, -10.027], [-6.009, 1.414, -10.025], [-4.003, -5.664, -9.973], [-8.012, 5.651, -9.991], [-8.016, 0.002, -9.985], [-4.007, -0.013, -10.062], [-8.004, -5.667, -9.978], [-2.011, -2.835, -8.019], [-6.01, -8.514, -8.022], [-6.008, 2.822, -8.022], [-10.016, -2.841, -8.018], [-6.0, -2.833, -8.018], [-4.007, -7.095, -7.996], [-8.014, -1.424, -8.001], [-8.012, 4.238, -7.999], [-4.006, -1.409, -8.029], [-8.011, -7.094, -7.998], [-6.011, -4.25, -6.011], [-6.011, 1.417, -6.011], [-2.004, -4.25, -6.011], [-6.011, -9.918, -6.011], [-10.018, -4.25, -6.011], [-4.007, 0.0, -6.011], [-8.014, -5.667, -6.011], [0.0, 0.0, -6.011], [-4.007, -5.667, -6.011], [-8.014, 0.0, -6.011], [-4.007, -1.417, -4.007], [-8.014, -7.084, -4.007], [-8.014, 4.25, -4.007], [-4.007, -7.084, -4.007], [-8.014, -1.417, -4.007], [-6.011, -8.501, -4.007], [-6.011, -2.834, -4.007], [-10.018, -2.834, -4.007], [-2.004, -2.834, -4.007], [-6.011, 2.834, -4.007], [-6.011, -9.918, -2.004], [-6.011, -4.25, -2.004], [-10.018, -4.25, -2.004], [-2.004, -4.25, -2.004], [-6.011, 1.417, -2.004], [-4.007, -5.667, -2.004], [-4.007, 0.0, -2.004], [-8.014, 0.0, -2.004], [-4.007, -11.334, -2.004], [-8.014, -5.667, -2.004], [-4.007, -7.084, 0.0], [-4.007, -1.417, 0.0], [-8.014, -1.417, 0.0], [-8.014, 4.25, 0.0], [-8.014, -7.084, 0.0], [-2.004, -2.834, 0.0], [-6.011, -8.501, 0.0], [-6.011, 2.834, 0.0], [-10.018, -2.834, 0.0], [-6.011, -2.834, 0.0], [-2.004, -4.25, 2.004], [-6.011, -9.918, 2.004], [-6.011, 1.417, 2.004], [-10.018, -4.25, 2.004], [-6.011, -4.25, 2.004], [-4.007, -11.334, 2.004], [-4.007, -5.667, 2.004], [-8.014, -5.667, 2.004], [-8.014, 0.0, 2.004], [-4.007, 0.0, 2.004], [-8.014, 4.25, 4.007], [-4.007, -7.084, 4.007], [-8.014, -7.084, 4.007], [-8.014, -1.417, 4.007], [-4.007, -1.417, 4.007], [-10.018, -2.834, 4.007], [-2.004, -2.834, 4.007], [-6.011, -2.834, 4.007], [-6.011, 2.834, 4.007], [-6.011, -8.501, 4.007], [-10.018, -4.25, 6.011], [-2.004, -4.25, 6.011], [-6.011, -4.25, 6.011], [-6.011, 1.417, 6.011], [-6.011, -9.918, 6.011], [-8.014, 0.0, 6.011], [-4.007, -11.334, 6.011], [-4.007, 0.0, 6.011], [-8.014, -5.667, 6.011], [-4.007, -5.667, 6.011], [-8.014, 4.243, 8.0], [-4.009, -1.427, 8.0], [-4.01, -7.091, 8.001], [-8.015, -1.409, 8.027], [-8.018, -7.094, 7.997], [-6.012, -8.506, 8.016], [-2.004, -2.84, 8.016], [-10.011, -2.831, 8.016], [-6.014, 2.822, 8.022], [-6.021, -2.835, 8.018], [-8.009, 5.672, 9.98], [-4.011, -0.009, 9.989], [-8.02, -5.663, 9.973], [-4.015, -5.664, 9.984], [-8.019, -0.009, 10.055], [-2.007, -4.252, 10.012], [-2.005, 1.417, 10.018], [-10.017, -4.234, 10.025], [-6.014, 1.412, 10.023], [-6.019, -4.238, 10.029], [-8.017, 4.23, 11.975], [-4.006, -1.44, 11.992], [-8.021, -1.379, 12.092], [-8.034, -7.123, 11.96], [-4.004, -7.1, 11.987], [-6.012, -8.515, 12.058], [-1.991, -2.876, 12.057], [-9.984, -2.83, 12.071], [-6.042, 2.773, 12.084], [-6.051, -2.816, 12.066], [-4.021, -10.977, 13.552], [-4.016, 0.381, 13.55], [-8.024, 0.038, 14.14], [-3.994, -5.28, 13.547], [-8.031, -5.32, 13.513], [-2.005, 1.528, 14.121], [-1.996, -4.142, 14.104], [-10.024, -4.165, 14.116], [-6.02, 1.501, 14.132], [-6.029, -4.169, 14.112], [-6.536, -7.504, 17.368], [-4.608, -1.812, 17.391], [-8.571, -3.678, 17.38], [-6.614, 1.883, 17.544], [-2.567, -5.576, 17.343], [-4.556, -11.284, 17.369], [-7.929, -0.888, 16.761], [-3.843, -8.499, 17.403], [-9.891, -6.614, 17.294], [-3.896, 0.994, 17.543], [-1.881, -2.799, 17.484], [-5.896, -4.709, 17.484], [-4.867, -1.864, 20.315], [-6.834, -7.527, 20.391], [-2.782, -5.648, 20.292], [-6.853, 1.93, 20.445], [-0.82, 0.028, 20.392], [-8.821, -3.718, 20.302], [-3.55, -8.45, 20.352], [-1.585, -2.775, 20.462], [-9.568, -6.548, 20.258], [-5.539, -4.674, 20.448], [-7.575, -0.874, 20.44], [-3.559, 1.002, 20.496], [-5.822, -4.721, 23.531], [-3.826, 0.992, 23.641], [-3.794, -8.483, 23.581], [-7.777, -0.93, 23.392], [-1.791, -2.822, 23.649], [-9.815, -6.582, 23.532], [-4.498, -11.258, 23.529], [-2.481, -5.587, 23.529], [-6.52, 1.972, 23.716], [-6.502, -7.512, 23.554], [-8.508, -3.727, 23.592], [-4.516, -1.824, 23.723], [-6.733, -7.538, 26.878], [-4.738, -1.863, 26.666], [-4.757, -11.3, 26.776], [-8.73, -3.75, 26.738], [-2.719, -5.632, 26.682], [-6.77, 1.939, 26.818], [-1.514, -2.764, 26.958], [-3.456, -8.442, 26.796], [-7.445, -0.875, 26.75], [-3.491, 0.974, 26.852], [-9.463, -6.558, 26.694], [-5.464, -4.667, 26.766]]}}], "notes_on_the_results": {"notes": ["the calculated gap is 0.2 to 0.4 eV narrower than the measured one"]}, "run_times": ["structure search with the learned potential PET-MAD, 7 runs (144 to 210 atoms): 569 to 979 s each on 16 vCPUs (AMD EPYC).", "r²SCAN relaxation in our DFT code, 3 runs (144 atoms): 175 to 203 s each on 16 vCPUs (AMD EPYC).", "r²SCAN single point in our DFT code (144 atoms): 395 s on 60 vCPUs (Intel Xeon).", "r²SCAN single point in our DFT code, 3 runs (144 to 210 atoms): 80 to 180 s each on 60 vCPUs (AMD EPYC, Intel Xeon).", "r²SCAN relaxation in our DFT code (210 atoms): 260 s on 60 vCPUs (AMD EPYC)."]}